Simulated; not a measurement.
{"formula": "AgCuGa2Se4", "space_group": "I-4", "property": "second-order optical susceptibility", "method": {"name": "r²SCAN perturbation theory to third order, for the electrons at low frequency with the ions held", "program": "The DFT code, with our own scripts for the figures over directions", "known_error": "The error of these figures isn't known, since our tests against measurement counted no such run."}, "notes": ["The response has local fields but no excitons, and keeps r²SCAN's own gap, which is about 0.6 eV on its k-mesh, though a mesh can miss the band edges.", "Copper's filled 3d levels lie too high in r²SCAN, which often makes the gap far too narrow, so the electrons' response may be several times too large.", "The remaining notes are on the crystal's structure and ground state.", "r²SCAN puts Cu's and Ag's filled d levels too high, so such a compound's gap is typically 0.6 to 1.1 eV too narrow, and can close."], "caution": "Some of these results are doubtful; see the notes after them.", "values": {"powder_d_pm_per_V": null, "largest_d_with_pump_and_harmonic_polarised_alike_pm_per_V": null}, "structure": {"cell": {"a": 5.785, "c": 11.144}, "sites": [["Ag", "2a", 0, 0, 0], ["Cu", "2c", 0, 0.5, 0.25], ["Ga", "2b", 0, 0, 0.5], ["Ga", "2d", 0, 0.5, 0.75], ["Se", "8g", 0.2352, 0.2361, 0.3682]], "relaxed_in": "r²SCAN", "starting_structure": "a calculated one from the Materials Project"}, "ground_state": {"method": "r²SCAN", "program": "dft", "energy_above_hull_meV_per_atom": 11, "magnetic_order": "none"}, "notes_on_the_results": {"notes": ["This run failed a check, so its figures are only in these notes, as calculated, and aren't given as values. In r²SCAN the least direct gap is only 0.58 eV, under our limit of 0.7 eV, below which a response of third order depends strongly on the gap, and may not be converged.", "d = χ⁽²⁾/2 in pm/V, with x, y and z along a, b and c: d₁₄ = −66.0, d₃₁ = +23.1, and symmetry gives the rest.", "Kurtz and Perry's root mean square over orientations, as for a powder, is 59.1 pm/V. With the pump and its harmonic polarised alike, d reaches 80.8 pm/V, at θ = 55° from z and φ = −35° from x.", "The electrons' refractive index at low frequency is 2.988 for light polarised across c and 2.992 along it. Miller's ratio, the powder's d over the cube of the mean susceptibility of 7.93, is 0.118 pm/V. The run bounds its own numerical error at 0.03 pm/V in an entry of d."]}, "run_times": {"this_property": ["r²SCAN DFPT Raman tensors and χ⁽²⁾ with their ground state (8 atoms, 4×4×4 k-mesh, 7×7×7 k-mesh for the density and further k-points of its own for the field's response): 23 min on 16 vCPUs (AMD EPYC)."]}}